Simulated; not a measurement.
{"material": "amorphous SiO₂/largely crystalline HfO₂ with an oxide layer of Th", "family": "dipole layers between amorphous silica and largely crystalline hafnia", "design": {"dopant": "Th", "codopant": null, "share": 50}, "added_cations_1e14_per_cm2": {"Th": 7.26}, "method": "Learned potentials made this structure. NEP89 quenched the two films, and PET-MAD relaxed them, and then, with every mass set to 25 u, melted the middle of the stack at 5000 K, held it at 3200 K for 4.5 ps, cooled it to 1400 K in 9 ps and then to 100 K, and relaxed it. r²SCAN at 500 eV (PAW, Γ point, dipole correction) then relaxed it for up to 12 steps, towards 0.12 eV/Å. Atoms tagged 0 stayed where the potentials put them, and those tagged 2 moved as one body. The undoped stacks' and crystalline oxides' values were calculated beforehand in the DFT code, with the same PAW files. A threshold shift is the vacuum step of a blank, which is the same stack with a layer of HfO₂, less this stack's.", "check_against_measurements": "This method missed its check: for six elements, differences between mean shifts were 0.32 V off, where 0.25 was allowed and predicting no change gives 0.44. That supports a large change's direction, and not its size. The other quantities are unchecked. No measured shift was compared for Th.", "limits": "There is no silicon channel, gate metal or fixed charge, and the layer was put at the interface by hand. The potentials have no explicit long-range electrostatics. PET-MAD's energies favour large dipoles more than r²SCAN's do, so it probably exaggerates differences between layers. The slab's free faces can set its gap. The melt's height is fixed by an assumed volume for each oxide, which the added thickness mostly repeats.", "note": "This is one small glass. Its step scatters from glass to glass by 0.6 to 1.2 V, depending on the layer, so only the mean of many is a prediction. A state's shares are as the DFT code divides it among the atoms, and another division would give other shares.", "zero_of_the_shifts": "The blank only adds HfO₂ to HfO₂, which should shift nothing, yet its vacuum step lies 0.26 ± 0.05 V from that of the stack with no layer, for an unknown cause. So the zero of these shifts is unsure by about that much, and those from the blank were mostly more negative than the measured ones.", "threshold_shift_of_all_cells_V": {"mean": -0.469, "standard_error": 0.066, "cells": 127, "mean_from_the_stack_with_no_layer": -0.197}, "r2SCAN": {"vacuum_step_hafnia_less_silica_eV": -1.002, "slab_gap_eV": 4.053, "highest_filled_state_shares": {"O": 0.96, "Si": 0.0, "Hf": 0.03, "Th": 0.01}, "lowest_empty_state_shares": {"O": 0.4, "Si": 0.0, "Hf": 0.6, "Th": 0.01}, "threshold_shift_V": -0.005, "largest_force_left_eV_per_angstrom": 0.136, "dopants": {"Th": {"effective_coordination_number": 5.54, "oxygen_bond_angstrom": 2.336, "share_of_its_oxygens_on_Si": 0.41, "share_of_its_oxygens_on_Hf": 0.59}}, "Si_O_Si_bridges": 40, "oxygens_on_one_Si": 16, "O_O_bonds": 0}, "structure_from_the_learned_potentials": {"cell_angstrom": [10.5, 10.5, 30.0], "elements": "O Si O Si O O O O O O Si O Si O O O O Si O Si O O O Si O O Si O O O O Si Si Si O O Si O Si O O O O O O O Si Si Si O Si O Si Si O Si O O O O Si O Si Si O O O O O O Si O O Hf O O Hf Hf Hf Hf O Hf O O Hf O Hf Hf Hf Hf O Hf O O O Hf O O Hf Hf O O O O O O O O O O O Hf Hf O O O O O Hf O Hf Hf O Hf Hf O O O Hf O O O O O O O Hf O O O O O O O O Th O O O Th Th O O Th O O O O Th Th Th O Th O O O O O", "tags": "011100111010010010100100011001100000111000110001110100000111101111111011211212222112122221111221122112222122121211212221211211122221121111121211111111111111111111111111", "positions_angstrom": [[3.092, 1.121, 7.718], [0.592, 9.264, 10.508], [5.136, 6.221, 10.105], [8.064, 10.096, 10.579], [2.183, 6.984, 5.927], [3.866, 6.94, 7.967], [1.588, 2.345, 9.57], [9.65, 9.943, 10.344], [3.713, 5.775, 12.423], [9.058, 6.115, 8.636], [1.833, 1.481, 14.978], [5.565, 9.463, 7.559], [1.804, 0.98, 8.683], [0.355, 4.93, 9.953], [3.583, 2.873, 5.904], [0.832, 9.074, 6.565], [9.692, 2.799, 10.584], [8.568, 6.41, 7.125], [1.683, 10.067, 9.549], [7.041, 9.083, 8.121], [3.903, 4.361, 8.201], [1.009, 9.457, 18.248], [1.005, 6.893, 8.238], [4.42, 4.039, 6.687], [9.868, 6.897, 6.236], [0.242, 7.642, 10.415], [6.119, 3.058, 11.908], [9.535, 0.22, 5.557], [8.294, 2.97, 8.186], [1.781, 3.677, 11.728], [4.28, 8.923, 14.761], [8.001, 0.454, 6.09], [0.483, 0.132, 6.292], [3.167, 1.306, 6.113], [6.786, 10.088, 5.352], [8.024, 4.979, 6.503], [3.203, 4.469, 11.504], [8.445, 7.446, 13.898], [8.679, 8.845, 14.627], [7.524, 7.674, 7.367], [7.779, 2.079, 5.911], [0.487, 0.898, 7.739], [7.2, 9.006, 9.705], [9.895, 9.746, 13.962], [7.997, 10.326, 7.619], [5.934, 3.531, 6.893], [3.774, 6.914, 6.323], [8.227, 2.598, 9.794], [0.717, 3.426, 10.44], [1.172, 9.572, 11.971], [7.532, 3.424, 6.835], [4.581, 3.612, 11.558], [3.947, 5.738, 9.074], [5.308, 9.598, 5.962], [4.627, 8.132, 5.611], [0.841, 7.464, 6.714], [4.285, 0.281, 5.545], [7.015, 3.385, 10.557], [5.833, 1.525, 12.352], [3.215, 2.3, 14.804], [10.47, 5.002, 15.828], [4.343, 5.45, 5.859], [10.499, 6.387, 9.376], [5.076, 6.628, 11.689], [6.355, 6.142, 12.49], [7.344, 9.848, 14.648], [1.389, 7.942, 13.986], [2.833, 5.307, 10.152], [0.067, 3.802, 16.934], [1.712, 0.873, 5.48], [0.959, 9.421, 13.557], [7.11, 3.652, 13.114], [3.632, 3.051, 22.642], [7.683, 5.592, 13.908], [3.855, 6.345, 18.771], [8.833, 8.297, 24.596], [1.018, 6.517, 20.41], [10.13, 3.046, 24.224], [2.218, 8.298, 23.123], [4.882, 3.046, 24.226], [6.353, 10.046, 22.834], [9.949, 7.89, 17.802], [1.059, 6.44, 18.459], [8.882, 6.545, 22.638], [8.353, 10.14, 20.377], [8.832, 1.299, 24.596], [10.129, 6.546, 24.224], [10.131, 10.045, 24.225], [7.467, 1.296, 23.12], [2.549, 5.415, 17.472], [5.623, 8.477, 17.191], [6.429, 3.125, 19.982], [3.113, 3.593, 18.254], [8.882, 10.045, 22.639], [3.584, 8.299, 24.599], [9.646, 3.26, 20.678], [7.667, 8.347, 21.074], [3.583, 4.803, 24.6], [2.217, 4.799, 23.124], [4.501, 6.366, 20.651], [8.904, 8.771, 16.226], [0.774, 4.796, 24.646], [3.583, 1.3, 24.599], [8.833, 4.798, 24.597], [1.104, 6.548, 22.835], [8.305, 6.825, 18.378], [8.883, 3.047, 22.638], [6.026, 8.296, 24.644], [10.016, 7.884, 20.041], [6.355, 3.046, 22.835], [6.116, 3.742, 18.098], [4.881, 10.046, 24.225], [1.429, 9.979, 20.157], [4.859, 8.297, 20.923], [6.025, 1.296, 24.647], [8.648, 2.765, 19.093], [1.104, 3.047, 22.837], [1.104, 10.048, 22.836], [7.468, 4.796, 23.121], [4.829, 1.845, 20.163], [2.216, 1.298, 23.124], [8.275, 6.547, 20.373], [2.017, 8.217, 21.014], [7.467, 8.297, 23.121], [4.796, 10.205, 20.574], [7.668, 4.528, 20.992], [6.455, 10.249, 19.437], [3.632, 10.048, 22.64], [4.88, 6.546, 24.224], [6.353, 6.546, 22.834], [3.633, 6.549, 22.64], [9.999, 5.24, 20.599], [4.853, 0.749, 17.039], [0.775, 8.297, 24.648], [10.224, 0.593, 20.265], [4.169, 5.291, 16.214], [3.126, 3.074, 20.269], [6.702, 5.547, 15.513], [2.397, 5.022, 20.96], [0.775, 1.296, 24.648], [6.315, 6.346, 19.811], [6.025, 4.795, 24.646], [1.589, 5.234, 15.495], [3.35, 9.974, 19.251], [7.563, 1.448, 21.049], [10.487, 1.79, 17.9], [2.385, 1.177, 20.988], [1.966, 10.489, 14.267], [4.87, 4.304, 20.604], [7.031, 10.268, 17.096], [3.294, 9.594, 16.988], [9.37, 4.472, 14.645], [7.543, 9.867, 12.065], [6.072, 6.297, 17.565], [4.724, 8.155, 12.038], [7.768, 1.076, 10.013], [0.906, 2.979, 19.758], [1.794, 1.066, 16.584], [5.574, 9.952, 13.131], [4.842, 2.896, 16.323], [8.663, 2.08, 14.44], [9.962, 6.432, 16.347], [3.206, 6.897, 14.551], [8.925, 1.237, 16.414], [6.667, 1.992, 15.403], [0.399, 2.065, 14.496], [2.689, 7.488, 16.597], [8.8, 9.756, 18.471]]}, "structure_after_r2SCAN": {"cell_angstrom": [10.5, 10.5, 30.0], "elements": "O Si O Si O O O O O O Si O Si O O O O Si O Si O O O Si O O Si O O O O Si Si Si O O Si O Si O O O O O O O Si Si Si O Si O Si Si O Si O O O O Si O Si Si O O O O O O Si O O Hf O O Hf Hf Hf Hf O Hf O O Hf O Hf Hf Hf Hf O Hf O O O Hf O O Hf Hf O O O O O O O O O O O Hf Hf O O O O O Hf O Hf Hf O Hf Hf O O O Hf O O O O O O O Hf O O O O O O O O Th O O O Th Th O O Th O O O O Th Th Th O Th O O O O O", "tags": "011100111010010010100100011001100000111000110001110100000111101111111011211212222112122221111221122112222122121211212221211211122221121111121211111111111111111111111111", "positions_angstrom": [[3.092, 1.121, 7.718], [0.538, 9.313, 10.552], [5.117, 6.222, 10.105], [7.996, 10.1, 10.599], [2.183, 6.984, 5.927], [3.866, 6.94, 7.967], [1.588, 2.369, 9.54], [9.58, 9.944, 10.344], [3.637, 5.842, 12.391], [9.058, 6.115, 8.636], [1.493, 1.672, 15.103], [5.565, 9.463, 7.559], [1.804, 0.98, 8.683], [0.33, 4.951, 9.966], [3.583, 2.873, 5.904], [0.832, 9.074, 6.565], [9.685, 2.792, 10.546], [8.568, 6.41, 7.125], [1.653, 10.098, 9.59], [7.041, 9.083, 8.121], [3.903, 4.361, 8.201], [0.636, 9.566, 18.266], [1.005, 6.893, 8.238], [4.42, 4.039, 6.687], [9.868, 6.897, 6.236], [0.241, 7.677, 10.425], [6.085, 3.157, 11.935], [9.535, 0.22, 5.557], [8.294, 2.97, 8.186], [1.751, 3.699, 11.714], [4.116, 8.934, 14.653], [8.001, 0.454, 6.09], [0.483, 0.132, 6.292], [3.167, 1.306, 6.113], [6.786, 10.088, 5.352], [8.024, 4.979, 6.503], [3.162, 4.511, 11.49], [8.189, 7.678, 13.974], [8.466, 9.074, 14.691], [7.524, 7.674, 7.367], [7.779, 2.079, 5.911], [0.487, 0.898, 7.739], [7.172, 9.002, 9.697], [9.714, 9.885, 14.004], [7.997, 10.326, 7.619], [5.934, 3.531, 6.893], [3.774, 6.914, 6.323], [8.204, 2.603, 9.804], [0.702, 3.437, 10.42], [1.035, 9.71, 12.03], [7.532, 3.424, 6.835], [4.537, 3.644, 11.547], [3.947, 5.738, 9.074], [5.308, 9.598, 5.962], [4.627, 8.132, 5.611], [0.841, 7.464, 6.714], [4.285, 0.281, 5.545], [7.02, 3.417, 10.59], [5.926, 1.64, 12.473], [2.811, 2.556, 14.818], [10.217, 5.278, 15.828], [4.343, 5.45, 5.859], [10.494, 6.413, 9.389], [4.946, 6.757, 11.644], [6.228, 6.411, 12.498], [7.17, 10.148, 14.67], [1.242, 8.098, 14.037], [2.8, 5.325, 10.121], [0.068, 4.262, 17.083], [1.712, 0.873, 5.48], [0.778, 9.56, 13.622], [6.944, 3.898, 13.142], [3.225, 3.227, 22.719], [7.424, 5.837, 13.995], [3.45, 6.437, 18.838], [8.425, 8.474, 24.674], [0.594, 6.67, 20.51], [9.722, 3.222, 24.302], [1.811, 8.475, 23.201], [4.474, 3.223, 24.304], [5.946, 10.223, 22.912], [9.58, 8.051, 17.896], [0.72, 6.656, 18.572], [8.474, 6.722, 22.716], [7.951, 10.307, 20.463], [8.425, 1.476, 24.674], [9.722, 6.722, 24.302], [9.723, 10.222, 24.303], [7.059, 1.473, 23.198], [2.082, 5.553, 17.505], [5.243, 8.612, 17.305], [6.003, 3.322, 20.067], [2.695, 3.73, 18.353], [8.474, 10.222, 22.717], [3.176, 8.476, 24.677], [9.2, 3.396, 20.749], [7.27, 8.515, 21.154], [3.176, 4.979, 24.678], [1.81, 4.976, 23.202], [4.086, 6.544, 20.7], [8.608, 8.993, 16.295], [0.366, 4.973, 24.724], [3.176, 1.476, 24.676], [8.425, 4.974, 24.675], [0.697, 6.725, 22.913], [7.952, 6.866, 18.422], [8.476, 3.223, 22.716], [5.619, 8.472, 24.722], [9.61, 8.018, 20.137], [5.947, 3.222, 22.913], [5.702, 3.94, 18.188], [4.473, 10.222, 24.303], [1.033, 10.124, 20.174], [4.454, 8.486, 20.983], [5.618, 1.472, 24.725], [8.322, 3.002, 19.085], [0.696, 3.223, 22.915], [0.697, 10.225, 22.914], [7.06, 4.973, 23.198], [4.422, 2.031, 20.219], [1.809, 1.474, 23.202], [7.871, 6.706, 20.431], [1.604, 8.396, 21.092], [7.059, 8.473, 23.199], [4.358, 10.385, 20.648], [7.253, 4.692, 21.069], [6.06, 10.494, 19.55], [3.225, 10.224, 22.718], [4.473, 6.722, 24.302], [5.946, 6.722, 22.912], [3.225, 6.726, 22.718], [9.59, 5.38, 20.688], [4.519, 0.776, 17.051], [0.367, 8.473, 24.726], [9.822, 0.717, 20.259], [3.797, 5.29, 16.314], [2.709, 3.248, 20.361], [6.265, 5.968, 15.465], [1.983, 5.18, 21.054], [0.367, 1.472, 24.726], [5.907, 6.528, 19.887], [5.618, 4.972, 24.724], [1.286, 5.468, 15.332], [2.954, 10.147, 19.281], [7.241, 1.7, 21.109], [10.19, 2.14, 17.902], [1.994, 1.323, 21.054], [1.689, 10.676, 14.396], [4.464, 4.483, 20.711], [6.677, 10.375, 17.2], [2.938, 9.668, 17.031], [9.03, 4.677, 14.828], [7.415, 9.845, 12.056], [5.674, 6.398, 17.628], [4.536, 8.291, 11.834], [7.711, 1.088, 10.031], [0.485, 3.134, 19.848], [1.605, 1.294, 16.722], [5.428, 9.96, 13.093], [4.31, 2.97, 16.52], [8.164, 2.208, 14.572], [9.767, 6.717, 16.361], [2.997, 6.902, 14.576], [8.5, 1.476, 16.62], [6.237, 2.294, 15.525], [0.001, 2.22, 14.818], [2.462, 7.545, 16.623], [8.338, 9.75, 18.595]]}, "run_times": ["melt and quench of 2 cells with the learned potential PET-MAD, 64 runs (168 atoms): 2,776 to 5,001 s each on 4 vCPUs (AMD EPYC, Intel Xeon).", "r²SCAN relaxation, 127 runs (168 atoms): 162 to 802 s each on 16 vCPUs (AMD EPYC, Intel Xeon).", "HSE06 single point, 4 runs (168 atoms): 509 to 933 s each on 16 vCPUs (AMD EPYC, Intel Xeon)."]}